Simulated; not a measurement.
{"formula": "Ni2Pt2Zn3", "space_group": "C2/m", "property": "relaxed structure and formation energy", "method": {"name": "r²SCAN", "program": "our DFT code", "known_error": "On alloys and other crystals with few anions or none in our tests, it missed measured formation enthalpies by 0.05 eV per atom and volumes by 1.5% on average. Its competing phases and elements may have used any of our builds. Put on one zero, their energies agreed within 0.13 meV per atom in nine of ten, but about one magnetic run in fifty ended in another state."}, "notes": ["A learned potential took the relaxation's first steps, and DFT finished it. No distortion of lower symmetry was looked for, except any that an order of spins or orbitals brings, so the crystal may be unstable against one.", "The values with spin–orbit coupling rest on a further run, with no atom moved. All the others leave it out. In our tests on six compounds, our DFT code and VASP differed by 0.01 eV per atom on average in the coupling's effect on the formation energy.", "The hull is built from a list of measured and predicted phases of these elements, in the same method. Most of those were relaxed by a learned potential and then loosely by DFT, which in a few left the potential's cell as it was.", "In our tests the cohesive energies of 22 transition metals missed by 0.4 eV per atom on average, and a compound carries its elements' errors in proportion.", "The states at the Fermi level are averaged over about 0.1 eV.", "A label such as Zn1 counts that element's sites, in the structure's order.", "The formation energy is relative to ferromagnetic fcc Ni, fcc Pt and hcp Zn.", "Our list of phases has no other structure of this formula, so none was compared."], "structure": {"cell": {"a": 8.065, "b": 3.843, "c": 5.976, "beta": 100.11}, "sites": [["Ni", "4i", 0.1378, 0, 0.4297], ["Pt", "4i", 0.2958, 0, 0.8443], ["Zn", "2a", 0, 0, 0], ["Zn", "4i", 0.4177, 0, 0.3001]], "relaxed_in": "r²SCAN", "before_relaxation": {"source": "a calculated one from the Alexandria database", "space_group": "C2/m", "cell": {"a": 8.195, "b": 3.875, "c": 6.053, "beta": 99.85}, "sites": [["Ni", "4i", 0.1392, 0, 0.4305], ["Pt", "4i", 0.2949, 0, 0.8447], ["Zn", "2a", 0, 0, 0], ["Zn", "4i", 0.4187, 0, 0.2991]]}}, "values": {"formation_energy_eV_per_atom": -0.344, "energy_above_hull_meV_per_atom": 95, "cohesive_energy_eV_per_atom": 3.93, "band_gap_eV": 0.0, "states_at_fermi_level_per_eV_per_atom": 0.55, "unenhanced_sommerfeld_coefficient_mJ_per_K2_per_mol_of_atoms": 1.29, "density_g_per_cm3": 12.82, "volume_Å3_per_atom": 13.03, "magnetic_order": "none", "formation_energy_with_spin_orbit_eV_per_atom": -0.33, "band_gap_with_spin_orbit_eV": 0.0, "states_at_fermi_level_with_spin_orbit_per_eV_per_atom": 0.56, "dimensions_of_bonding": 3, "is_polar": false, "nearest_neighbours_Å": {"Ni–Zn": 2.51, "Ni–Pt": 2.58, "Pt–Zn": 2.59}, "neighbours": {"Ni": "6 Zn at 2.51 to 2.64 Å, 3 Ni (1 at 2.51 and 2 at 2.67 Å) and 3 Pt (1 at 2.58 and 2 at 2.64 Å) [cuboctahedron]", "Pt": "3 Ni (1 at 2.58 and 2 at 2.64 Å), 7 Zn at 2.59 to 2.73 Å and 2 Pt at 2.86 Å [cuboctahedron]", "Zn1": "6 Pt (4 at 2.59 and 2 at 2.71 Å), 2 Ni at 2.61 Å and 4 Zn at 2.79 Å [cuboctahedron]", "Zn2": "5 Ni (1 at 2.51, 2 at 2.60 and 2 at 2.64 Å), 3 Zn (1 at 2.52 and 2 at 2.79 Å) and 4 Pt (1 at 2.60, 2 at 2.62 and 1 at 2.73 Å) [cuboctahedron]"}, "lowest_mixture_of_other_formulas": [{"formula": "NiPtZn2", "space_group": "I4/mmm", "share_of_atoms": 0.571, "formation_energy_eV_per_atom": -0.454, "structure_is_from": "OQMD"}, {"formula": "PtZn", "space_group": "P4/mmm", "share_of_atoms": 0.286, "formation_energy_eV_per_atom": -0.632, "structure_is_from": "the Materials Project"}, {"formula": "Ni", "share_of_atoms": 0.143}], "energy_above_that_mixture_meV_per_atom": 95}, "notes_on_the_results": {"notes": ["No lower state came from starting with parallel or opposed spins. The first, coarse run had moments, which died in the relaxation."]}, "run_times": {"relaxation_and_ground_state": ["The learned potential PET-OMat, first guess at the structure, which DFT may not use (7 atoms): 9 s on 4 vCPUs (Intel Xeon).", "Our DFT code, r²SCAN single point, 8 runs (7 atoms): from 9 s (400 k-points, light settings) to 32 s (400 k-points, spin-polarised, light settings) on 4 vCPUs, summing to 2.5 min.", "Our DFT code, r²SCAN single point, 4 runs (14 atoms, 200 k-points, spin-polarised, light settings): 13 to 25 s each on 16 vCPUs (AMD EPYC), summing to 68 s.", "Our DFT code, r²SCAN relaxation, 2 runs (7 atoms, 432 k-points, spin-polarised, 5 steps): 18 s each on 16 vCPUs (AMD EPYC).", "Our DFT code, r²SCAN single point with band energies (7 atoms, 576 k-points, bands at 642 k-points): 13 s on 16 vCPUs (AMD EPYC).", "Our DFT code, r²SCAN single point with density of states (7 atoms, 240 k-points, 1,920-point k-mesh for the density of states): 9 s on 16 vCPUs (AMD EPYC).", "Our DFT code, r²SCAN+SOC single point with density of states (7 atoms, 240 k-points, 1,920-point k-mesh for the density of states): 36 s on 16 vCPUs (AMD EPYC).", "Together these used 54 vCPU-minutes."]}}